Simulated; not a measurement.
{"property": "core-level binding energies and their shifts (XPS)", "surface": "bare Ru(0001)", "species": "What this step leaves on the surface.", "step": "Dissociative adsorption, on bare Ru(0001): AlMe₃ monomer dissociates at its bond to Me", "equation": "AlMe₃ → AlMe₂* + Me*", "notation": "A star marks what is bound to the surface. Me is methyl. AlMe₃ arrives as a monomer. Such compounds can form dimers or chains, and the energies leave out what it takes to part those.", "molecules": ["AlMe₃, trimethylaluminium (TMA)"], "structure_from": "r²SCAN+rVV10 in our DFT code relaxed it, after a search with a learned potential. In that functional the step's energy is -2.61 eV, where a negative one is downhill. That doesn't show that the step occurs, and the product may have lower forms.", "series": ["Core levels after a step on several surfaces: AlMe₃ monomer dissociates at its bond to Me, changing the surface", "Core levels after a step on bare Ru(0001): MMe₃ dissociates at its bond to Me, changing the central atom M", "Core levels after a step on bare Ru(0001): AlL₃ dissociates at its bond to L, changing the ligand L", "Core levels after a step on bare Ru(0001): a precursor of Al dissociates at its bond to Me, changing the rest of the precursor", "Core levels after a step on bare Ru(0001): AlMe₃ monomer loses one Me after another, the first as it arrives from the gas, changing the number of ligands already lost"], "slab": "The slab was cut from the bulk crystal, with 4 atomic layers. The lowest 2 are held at the bulk's places. Here its cell has 64 Ru, Al, 3 C and 9 H in all, on 1.01 nm², which makes 0.99 of the added species per nm².", "definition": "A binding energy is the energy that takes one electron out of that atom's core shell, with the other electrons relaxed and the nuclei held, as in the main line of an X-ray photoelectron spectrum (XPS). It counts from the Fermi level. For a shift from a gas, the clean face's work function is added. A shift is this line less the other, so that a positive one is a higher binding energy. Its initial-state part is the change in the depth of the shell's Kohn–Sham level without a hole, and its final-state part is the rest, which is negative where the hole is better screened. Satellites, multiplets and vibrations are left out.", "method": "Plane-wave PAW DFT in VASP 6.6.1, in r²SCAN, RPBE and PBEsol, all on that one structure, with a cutoff of 450 eV, real-space projectors, Gaussian smearing of 0.15 eV, a shifted 3×3 mesh, and the Coulomb kernel cut off across the vacuum. The PAW files are Ru, Al_GW, C and H. Each energy is the difference of two self-consistent total energies, with and without the hole (ΔSCF). The hole is spherical and has no spin, and the rest of the core is frozen. The runs have no spin. The electron goes to the Fermi level. Our own classical correction, for a charge and its mirror image with the calculated dipole, takes out the repulsion of the hole's periodic images. Charges are Bader's, from critic2, and count the hole's own. They're only a rough guide to a shift, since a hole makes its atom's basin swell, and the border between two atoms of one element moves easily. So a species' gain of Bader electrons overstates what the hole draws from the slab, most of all where its atom is bonded to the surface. A bond here is a distance within about 0.4 Å of the sum of two covalent radii. For H that is 0.3 Å, so a line's fragment may be named without an H that bridges to the surface.", "scale": "The calculation gives only differences, so each functional is made to match one measured line of each element, which no shift depends on: Al 2p3/2 at 72.7 eV from the Fermi level in aluminium (as given by Preobrajenski et al., 2021); C 1s at 290.84 eV in CH4 gas (as given by Wang and Chong, 2025); Ru 3d5/2 at 280 eV from the Fermi level in ruthenium (as given by the X-Ray Data Booklet).", "known_errors": "Our lab check was on faces of metals, clean and with atoms or small molecules. r²SCAN missed 19 measured shifts of the substrate's own top atoms by 0.07 eV on average, or 20% of their mean size (RPBE by 0.06 eV and PBEsol by 0.06 eV), and by 0.1 at most, and had the right sign in 15 of the 15 of 0.2 eV or more. It missed 34 binding energies by 0.20 eV on average, or 0.05% (RPBE by 0.26 eV and PBEsol by 0.27 eV), and by 0.7 at most. In a change of those from one species or surface to another it missed by 0.29 eV, or 23% of the changes' mean size. That met our own marks. It had no case like this one, with such a species on this sort of substrate, so these values' errors may be larger. The scale of Al is set in a metallic crystal, and carries over to other materials less well. On such scales r²SCAN's binding energies of gases were off from measurements by -0.1 to +0.1 eV for Sn, -1.2 to -0.3 eV for Ti, -1.1 to -0.3 eV for Cr, +0.3 to +0.4 eV for Fe and +0.2 to +0.9 eV for Co (at most 0.3%), and no other element was tested. A distance between such a line and another element's has that error too, and shifts between like compounds should be surer. On the molecules by which we chose the PAW files, r²SCAN's shifts differed on average from those of all-electron PySCF, whose whole core relaxes, by 0.15 eV for Al (6%; 6 molecules; 0.09 eV in the final-state part alone), 0.05 eV for C (1%; 10 molecules; 0.03 eV in the final-state part alone) and 0.34 eV for Ru (5%; 3 molecules; 0.07 eV in the final-state part alone). In tests on Al, Cu or Ru, a line moved by 0.02 eV on average and 0.07 at most with the holes twice as far apart, at the same coverage (6 holes, in PBEsol); by 0.01 eV on average and 0.02 at most with a finer k-mesh (6 holes, in PBEsol); by 0.04 eV on average and 0.14 at most with a cutoff of 600 eV and exact projectors (6 holes, in r²SCAN). At the top of a tall species the holes' distance moved one by 0.11 eV. No thicker slab of a metal was tested. No shift of a surface species from a free molecule was checked against measurements, and such a one also has the error of the face's vacuum level. The lines are for this coverage, and include the field of the species in the other cells. In three PBEsol tests outside metals, a quarter of the coverage moved a line by 0.14 to 0.37 eV, or 14 to 27% of the species' change to the vacuum level. A line also depends on its structure: bonds 0.02 Å shorter moved one molecule's Hf 4f by 0.22 eV.", "substrate": {"about": "Its own lines are of a hole in a supercell of 96 atoms of the bulk crystal, at the slab's calculated lattice. The scales' crystals have lattices of their own, so even a pure metal's line can differ a little from the one that sets its scale.", "binding_energy_eV": {"Ru 3d5/2": {"r²SCAN": 279.99, "RPBE": 280.0, "PBEsol": 279.99}}, "clean_face's_work_function_eV": {"r²SCAN": 5.05, "RPBE": 4.87, "PBEsol": 5.17}, "work_function_with_the_species_in_r²SCAN_eV": 4.44}, "lines": [{"line": "Al 2p3/2", "atom": "Al1", "which_is": "Al in C2H6Al, bonded to 2 C, and to 3 Ru of the surface", "atoms_like_it_with_itself": 1, "bond_lengths_ang": {"C": [1.95, 2.21], "surface Ru": [2.48, 2.55, 2.61]}, "height_over_the_clean_face's_outermost_heavy_atom_ang": 2.0, "binding_energy_eV": {"r²SCAN": 72.48, "RPBE": 72.53, "PBEsol": 72.5}, "shifts": [{"from": "free AlMe3's Al bonded to 3 C", "eV": {"r²SCAN": -1.82, "RPBE": -1.89, "PBEsol": -1.65}, "initial-state_part_in_r²SCAN_eV": 1.45, "final-state_part_in_r²SCAN_eV": -3.27}], "in_r²SCAN": {"bader_charge_without_and_with_the_hole_e": [2.03, 1.23], "species'_gain_of_bader_electrons_with_the_hole": 1.55, "correction_for_the_hole's_images_already_included_eV": -0.01}}, {"line": "C 1s", "atom": "C2", "which_is": "C in CH3, bonded to 3 H, and to 2 Ru of the surface", "atoms_like_it_with_itself": 1, "bond_lengths_ang": {"H": [1.1, 1.1, 1.16], "surface Ru": [2.18, 2.36]}, "height_over_the_clean_face's_outermost_heavy_atom_ang": 1.9, "binding_energy_eV": {"r²SCAN": 283.89, "RPBE": 283.96, "PBEsol": 284.01}, "shifts": [{"from": "free AlMe3's C bonded to 3 H and Al", "eV": {"r²SCAN": -0.51, "RPBE": -0.61, "PBEsol": -0.36}, "initial-state_part_in_r²SCAN_eV": 2.75, "final-state_part_in_r²SCAN_eV": -3.26}], "in_r²SCAN": {"bader_charge_without_and_with_the_hole_e": [-0.38, -1.12], "species'_gain_of_bader_electrons_with_the_hole": 0.72, "correction_for_the_hole's_images_already_included_eV": -0.01}}, {"line": "C 1s", "atom": "C3", "which_is": "C in C2H6Al, bonded to 3 H and Al, and to Ru of the surface", "atoms_like_it_with_itself": 1, "bond_lengths_ang": {"H": [1.1, 1.1, 1.1], "Al": [2.21], "surface Ru": [2.27]}, "height_over_the_clean_face's_outermost_heavy_atom_ang": 2.3, "binding_energy_eV": {"r²SCAN": 283.57, "RPBE": 283.63, "PBEsol": 283.65}, "shifts": [{"from": "free AlMe3's C bonded to 3 H and Al", "eV": {"r²SCAN": -0.84, "RPBE": -0.94, "PBEsol": -0.71}, "initial-state_part_in_r²SCAN_eV": 2.23, "final-state_part_in_r²SCAN_eV": -3.07}], "in_r²SCAN": {"bader_charge_without_and_with_the_hole_e": [-0.58, -1.28], "species'_gain_of_bader_electrons_with_the_hole": 0.64, "correction_for_the_hole's_images_already_included_eV": -0.02}}, {"line": "C 1s", "atom": "C4", "which_is": "C in C2H6Al, bonded to 3 H and Al", "atoms_like_it_with_itself": 1, "bond_lengths_ang": {"H": [1.09, 1.09, 1.09], "Al": [1.95]}, "height_over_the_clean_face's_outermost_heavy_atom_ang": 3.8, "binding_energy_eV": {"r²SCAN": 283.38, "RPBE": 283.47, "PBEsol": 283.47}, "shifts": [{"from": "free AlMe3's C bonded to 3 H and Al", "eV": {"r²SCAN": -1.02, "RPBE": -1.1, "PBEsol": -0.9}, "initial-state_part_in_r²SCAN_eV": 0.92, "final-state_part_in_r²SCAN_eV": -1.94}], "in_r²SCAN": {"bader_charge_without_and_with_the_hole_e": [-0.65, -1.34], "species'_gain_of_bader_electrons_with_the_hole": 0.64, "correction_for_the_hole's_images_already_included_eV": -0.18}}, {"line": "Ru 3d5/2", "atom": "Ru5", "which_is": "surface Ru bonded to 9 Ru, and to C and Al of the species", "atoms_like_it_with_itself": 2, "bond_lengths_ang": {"Ru": "2.60 to 2.86", "species C": [2.18], "species Al": [2.61]}, "height_over_the_clean_face's_outermost_heavy_atom_ang": 0.1, "binding_energy_eV": {"r²SCAN": 279.73, "RPBE": 279.74, "PBEsol": 279.74}, "shifts": [{"from": "the substrate's own line", "eV": {"r²SCAN": -0.26, "RPBE": -0.25, "PBEsol": -0.25}, "initial-state_part_in_r²SCAN_eV": -0.27, "final-state_part_in_r²SCAN_eV": 0.01}], "in_r²SCAN": {"bader_charge_without_and_with_the_hole_e": [-0.17, -0.42], "correction_for_the_hole's_images_already_included_eV": 0.0}}, {"line": "Ru 3d5/2", "atom": "Ru6", "which_is": "surface Ru bonded to H and 9 Ru, and to C of the species", "atoms_like_it_with_itself": 1, "bond_lengths_ang": {"H": [1.89], "Ru": "2.59 to 2.74", "species C": [2.36]}, "height_over_the_clean_face's_outermost_heavy_atom_ang": 0.0, "binding_energy_eV": {"r²SCAN": 279.81, "RPBE": 279.81, "PBEsol": 279.83}, "shifts": [{"from": "the substrate's own line", "eV": {"r²SCAN": -0.19, "RPBE": -0.18, "PBEsol": -0.17}, "initial-state_part_in_r²SCAN_eV": -0.16, "final-state_part_in_r²SCAN_eV": -0.03}], "in_r²SCAN": {"bader_charge_without_and_with_the_hole_e": [0.04, -0.24], "correction_for_the_hole's_images_already_included_eV": 0.0}}, {"line": "Ru 3d5/2", "atom": "Ru7", "which_is": "surface Ru bonded to 9 Ru, and to Al of the species", "atoms_like_it_with_itself": 1, "bond_lengths_ang": {"Ru": "2.57 to 2.86", "species Al": [2.48]}, "height_over_the_clean_face's_outermost_heavy_atom_ang": 0.0, "binding_energy_eV": {"r²SCAN": 279.54, "RPBE": 279.55, "PBEsol": 279.54}, "shifts": [{"from": "the substrate's own line", "eV": {"r²SCAN": -0.46, "RPBE": -0.45, "PBEsol": -0.45}, "initial-state_part_in_r²SCAN_eV": -0.43, "final-state_part_in_r²SCAN_eV": -0.03}], "in_r²SCAN": {"bader_charge_without_and_with_the_hole_e": [-0.5, -0.71], "correction_for_the_hole's_images_already_included_eV": 0.0}}], "agreement_of_the_functionals": {"shifts_whose_sign_they_agree_on": 7, "shifts_whose_sign_they_disagree_on": 0, "their_mean_span": "0.14 eV, or 19% of the shifts' mean size"}, "clean_face's_top_atoms'_binding_energies_in_r²SCAN_eV": ["Ru bonded to 9 Ru, 0.0 Å deep: 279.65", "Ru bonded to 12 Ru, 2.0 Å deep: 280.16"], "structure": {"about": "In Å, with z along the outward normal. The atoms with lines are numbered, and the rest of the species and the slab's nearest atoms follow.", "cell_ang": [[10.788, 0.0, 0.0], [-5.394, 9.343, 0.0], [0.0, 0.0, 21.0]], "atoms": ["Al1 0.00 0.00 0.00", "C2 2.08 -2.03 -0.09", "C3 -1.74 -1.32 0.30", "C4 0.53 0.34 1.85", "Ru5 1.44 -1.02 -1.91", "Ru6 2.71 -3.29 -1.98", "Ru7 0.03 1.46 -2.00", "H 1.26 -2.33 0.57", "H 2.76 -1.39 0.48", "H 2.68 -3.02 -0.11", "H -1.12 -2.03 0.87", "H -2.68 -1.85 0.12", "H -2.04 -0.51 0.97", "H 0.51 -0.56 2.47", "H 1.54 0.75 1.88", "H -0.14 1.07 2.31", "Ru -1.36 -0.99 -1.92", "Ru -1.32 2.15 -4.07", "Ru 1.39 2.15 -4.08", "Ru 1.37 -2.51 -4.07", "Ru -2.67 -3.33 -2.01", "Ru 2.73 -4.86 -4.05", "Ru 4.08 -2.52 -4.06", "Ru -1.31 3.68 -2.01", "Ru 0.03 -0.17 -4.05", "Ru 1.37 3.70 -2.00", "Ru 2.72 -0.18 -4.05", "Ru 4.11 -0.94 -2.02", "Ru 6.75 -0.95 -2.01", "Ru 1.38 -5.64 -2.00", "Ru -2.67 1.39 -2.00", "Ru 2.73 1.39 -2.00", "Ru 0.00 -3.35 -2.02", "Ru 5.44 -3.30 -2.01"]}, "run_times": ["the ground state of a slab in VASP, in PBEsol and then RPBE and then r²SCAN (77 atoms): 1,409 s on 16 vCPUs (AMD EPYC).", "a core hole of a slab in VASP, in PBEsol and then RPBE and then r²SCAN, 7 runs (77 atoms): 1,394 to 1,907 s each on 16 vCPUs (AMD EPYC, Intel Xeon)."]}